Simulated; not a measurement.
{"formula": "GaS", "space_group": "P6_3/mmc", "property": "the elastic constants, and the bulk, shear and Young's moduli", "method": {"name": "small strains, starting from the crystal as relaxed in LDA", "program": "our DFT code", "run_in": "LDA", "as_run": ["Our DFT code strained the relaxed crystal, in LDA."], "by_quantity": ["bulk modulus: LDA, Hill's mean"], "in_general": "The cell is strained slightly along each independent direction, its atoms are relaxed, and the elastic constants are read from the stresses, in the ground state's own method and magnetic order. The moduli are Hill's means for a dense polycrystal at 0 K. They say how a perfect crystal gives at first, and nothing of when it yields or breaks. Our DFT code, VASP or ABINIT gives the forces and stresses, and our own scripts fit the constants to them. Outside our DFT code they also relax the atoms, and they correct VASP's stress for its cutoff."}, "notes": ["Our DFT code strained the relaxed crystal, in LDA."], "caution": "Some of these results are doubtful; see the notes after them.", "structure": {"cell": {"a": 3.536, "c": 15.238}, "sites": [["Ga", "4f", "1/3", "2/3", 0.1709], ["S", "4f", "1/3", "2/3", 0.6002]], "relaxed_in": "LDA", "starting_structure": "a measured one from the Crystallography Open Database"}, "values": {"bulk_modulus_in_GPa": 36, "shear_modulus_in_GPa": 23, "Young's_modulus_in_GPa": 56}, "notes_on_the_results": {"notes": ["Elastic constants in GPa (atoms relaxed under strains of about 1%, x along a and y in the plane of a and b): C₁₁ = 123, C₁₂ = 32.5, C₁₃ = 10.6, C₃₃ = 36.8, C₄₄ = 9.8.", "A polycrystal, by Hill's mean: bulk modulus 36.4 GPa, shear modulus 22.6 GPa, Young's modulus 56.1 GPa, Poisson's ratio 0.24. The crystal is so anisotropic that the mean is only a rough guide, since Reuss's and Voigt's bounds put the bulk modulus between 29.4 and 43.3 GPa and the shear modulus between 16.9 and 28.2 GPa."]}, "run_times": {"this_calculation": ["Our DFT code, LDA relaxation in a fixed cell for the elastic constants, 5 runs (8 atoms, 128 k-points): from 3 s (1 step) to 25 s (6 steps) on 4 vCPUs (Intel Xeon), summing to 63 s."]}}